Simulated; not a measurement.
{"formula": "Ba3ScIrO6", "space_group": "R-3c", "property": "spin–orbit splittings at the band edges", "method": {"name": "r²SCAN with spin–orbit coupling", "program": "dft", "known_error": "In our tests on 11 semiconductors with no atom heavier than tellurium, r²SCAN's split-off energies were typically 5% under the measured ones (in Carrier and Wei, arXiv:cond-mat/0403409), while its gaps are usually too narrow, and its spin splittings have had only one test against measurement (Sakano et al., arXiv:1205.3005)."}, "notes": ["The bands, and so the gap, were made self-consistent with spin–orbit coupling, with no atom moved.", "The crystal has an inversion, which with time reversal keeps every level twofold, so no band's spins are split.", "Coordinates of k are in the reciprocal axes of the conventional cell.", "The remaining notes are on the crystal's structure and ground state.", "In our tests on compounds of Rh, Ir, Pd, Pt or Au with oxygen or a halogen, the gap in r²SCAN was typically 30 to 50% narrower than HSE06's, which may itself be too wide.", "With spin–orbit coupling a gap in r²SCAN is usually too narrow, so it needn't be nearer the real one than the gap without."], "structure": {"cell": {"a": 10.187, "c": 11.353}, "sites": [["Ba", "18e", 0.3679, 0, 0.25], ["Sc", "6a", 0, 0, 0.25], ["Ir", "6b", 0, 0, 0], ["O", "36f", 0.0181, 0.1633, 0.3789]], "relaxed_in": "r²SCAN", "starting_structure": "a guess, made by putting other elements into another crystal's structure, and relaxing or resizing it with learned potentials"}, "values": {"r²SCAN_gap_without_the_coupling_eV": 2.53, "r²SCAN_gap_with_the_coupling_eV": 2.36, "valence_top_at": "near k = (0.21, 0.75, 0.33)", "conduction_bottom_at": "Γ", "valence_spin_splitting_meV": 0, "valence_spin_splitting_coefficient_α_eV_Å": 0, "conduction_spin_splitting_meV": 0, "conduction_spin_splitting_coefficient_α_eV_Å": 0}, "ground_state": {"method": "r²SCAN", "program": "dft", "energy_above_hull_meV_per_atom": 0, "magnetic_order": "none"}, "notes_on_the_results": {"notes": ["Without the coupling, neither edge is a threefold level that lies clear of the other bands, so no split-off energy is given."]}, "run_times": {"this_property": ["r²SCAN+SOC single point with band energies (22 atoms, 32 k-points, with a search for the band edges over many further k-points): 26 s on 16 vCPUs (AMD EPYC)."]}}